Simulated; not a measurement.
{"formula": "RbC2O2", "space_group": "C2/m", "property": "relaxed structure and formation energy", "method": {"name": "r²SCAN", "program": "dft", "known_error": "On oxides and halides in our tests, it missed measured formation enthalpies by 0.07 eV per atom and volumes by 1% on average. Its competing phases and elements may have used any of our builds. Put on one zero, their energies agreed within 0.13 meV per atom in nine of ten, but about one magnetic run in fifty ended in another state."}, "notes": ["A learned potential took the relaxation's first steps, and DFT finished it. No distortion of lower symmetry was looked for, except any that an order of spins or orbitals brings, so the crystal may be unstable against one.", "The hull is built from a list of measured and predicted phases of these elements, in the same method. Most of those were relaxed by a learned potential and then loosely by DFT, which in a few left the potential's cell as it was.", "The formation energy is relative to bcc Rb, graphite and O₂ molecules.", "Our list of phases has no other structure of this formula, so none was compared.", "The gap in r²SCAN is typically 20 to 30% too narrow, by our tests."], "values": {"formation_energy_eV_per_atom": -1.108, "energy_above_hull_meV_per_atom": 247, "cohesive_energy_eV_per_atom": 5.44, "band_gap_eV": 3.03, "gap_is_direct": false, "least_direct_gap_eV": 3.14, "density_g_per_cm3": 2.87, "volume_Å3_per_atom": 16.38, "magnetic_order": "none", "dimensions_of_bonding": 3, "is_polar": false, "nearest_neighbours_Å": {"C–O": 1.25, "Rb–O": 2.85}, "neighbours": {"Rb": "8 O at 2.85 to 3.32 Å [RbO₈ cube]", "C": "1 O at 1.25 Å and 2 C at 1.48 Å", "O": "1 C at 1.25 Å and 4 Rb at 2.85 to 3.32 Å"}, "shortest_distances_of_other_pairs_Å": {"Rb–C": 3.36, "Rb–Rb": 3.83}, "lowest_mixture_of_other_formulas": [{"formula": "Rb2C2O5", "space_group": "P2_1", "share_of_atoms": 0.45, "formation_energy_eV_per_atom": -1.755, "structure_is_from": "our own calculations"}, {"formula": "Rb2CO3", "space_group": "P2_1/c", "share_of_atoms": 0.3, "formation_energy_eV_per_atom": -1.885, "structure_is_from": "the Materials Project"}, {"formula": "C", "share_of_atoms": 0.25}], "energy_above_that_mixture_meV_per_atom": 247}, "structure": {"cell": {"a": 10.587, "b": 6.816, "c": 4.544, "beta": 92.59}, "sites": [["Rb", "4i", 0.1541, 0, 0.2942], ["C", "8j", 0.0508, 0.3918, 0.894], ["O", "8j", 0.1114, 0.26, 0.7706]], "relaxed_in": "r²SCAN", "before_relaxation": {"source": "a calculated one from the Materials Project", "space_group": "C2/m", "cell": {"a": 11.141, "b": 6.961, "c": 4.546, "beta": 90.92}, "sites": [["Rb", "4i", 0.158, 0, 0.2985], ["C", "8j", 0.0512, 0.3936, 0.898], ["O", "8j", 0.1132, 0.264, 0.7784]]}}, "notes_on_the_results": {"notes": ["The relaxed crystal is itself among the listed phases, one from the Materials Project, and the Materials Project or the COD lists a sample in its space group.", "No moments survive from a start with parallel spins.", "The band gap is indirect, from a point near k = (0, 0.41, 0.5) to the zone-boundary point k = (1, 0, 0). The least direct gap lies at the zone-boundary point k = (0.5, 0.5, 0). Here k is in the reciprocal axes of the conventional cell."]}, "run_times": {"relaxation_and_ground_state": ["r²SCAN single point, 2 runs (10 atoms): 11 s (60 k-points, spin-polarised) and 13 s (252 k-points) on 4 vCPUs (AMD EPYC).", "r²SCAN relaxation (10 atoms, 60 k-points, 6 steps): 13 s on 4 vCPUs (AMD EPYC).", "r²SCAN single point with band energies, 2 runs (10 atoms, 60 k-points): 8 s (bands at 29 k-points) and 15 s (bands at 116 k-points) on 4 vCPUs (AMD EPYC).", "Together these used 4.0 vCPU-minutes."]}}